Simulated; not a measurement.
{"formula": "CaSF", "space_group": "Cmce", "property": "lattice thermal conductivity", "of": {"temperature_K": 600}, "method": {"name": "the phonons' Boltzmann equation with three-phonon, four-phonon and isotope scattering, and wave-like tunnelling between branches, on forces from r²SCAN", "program": "The DFT code, phono3py 4.13 and FourPhonon 1.3, with our own scripts for the force constants", "known_error": "In our test of r²SCAN near 300 K on 7 crystals with such strongly damped phonons, it was typically a factor of 1.4 from the measured value, and mostly too low."}, "notes": ["The crystal is taken as perfectly ordered, and any mixing of its elements on one kind of site, as in a solid solution, would usually lower the conductivity, and greatly if their masses differ widely.", "The conductivity is a mean over directions, for the perfect lattice as it is at 0 K, whether or not that survives to this temperature.", "The force constants were fitted to the forces in 118 randomly displaced supercells, with Born charges found by perturbation theory with r²SCAN.", "The strongest bonds set the cubic forces' share, which says little of a loosely held atom.", "The carriers' medians are weighted by the heat that each mode carries, and that of the free path needn't be the product of the other two. These medians follow whichever modes still carry the heat, so more scattering can raise them.", "Branches are counted from the lowest at each wavevector.", "The phonons' mesh has 810 wavevectors, and a listed mode's share of the heat is that of all its equivalent wavevectors together. The modes nearest Γ also stand for the longer waves that the mesh misses, so their shares, and those of the lowest frequencies, depend on the mesh. The four-phonon rates are sampled at random, so the lifetime and share of a mode that is scattered mostly that way can be far off.", "Tunnelling between branches is in the conductivity, and is left out of the shares of the heat and of the medians.", "Wavevectors q are in the reciprocal axes of the conventional cell.", "The remaining notes are on the crystal's structure and ground state.", "The gap in r²SCAN is typically 20 to 30% too narrow, by our tests."], "caution": "Some of these results are doubtful; see the notes after them.", "values": {"conductivity_W_per_m_K": 2.0, "conductivity_by_axis_W_per_m_K": {"a": 1.5, "b": 2.2, "c": 2.2}, "isotopically_pure_conductivity_W_per_m_K": 2.0, "conductivity_in_100_nm_grains_W_per_m_K": 1.8, "conductivity_by_axis_within_one_100_nm_grain_W_per_m_K": {"a": 1.3, "b": 2.1, "c": 2.0}, "frequency_below_which_heat_is_carried_in_100_nm_grains_cm-1": {"50%": 95, "90%": 207}, "percent_of_heat_by_the_lowest_three_branches_in_100_nm_grains": 63, "lattice_thermal_diffusivity_mm2_per_s": 0.84, "isochoric_heat_capacity_MJ_per_m3_K": 2.34, "heat_carriers": {"median_free_path_nm": 4.2, "median_speed_km_per_s": 3.2, "median_lifetime_ps": 1.1, "percent_of_heat_capacity_that_carries_half_the_heat": 1.7}, "frequency_below_which_heat_is_carried_cm-1": {"50%": 85, "90%": 199}, "percent_of_heat_by_frequency_cm-1": {"0 to 50": 26, "50 to 75": 18, "75 to 100": 14, "100 to 125": 11, "125 to 150": 11, "150 to 175": 7, "175 to 200": 3, "200 to 225": 3, "225 to 250": 2, "over 250": 5}, "percent_of_heat_by_branch": {"1": 22, "2": 20, "3": 25, "4": 3, "5": 3, "6": 4, "7 to 36": 22}, "modes_that_carry_the_most_heat": [{"branch": 3, "at": "q = (1/5, 0, 0)", "equivalent_wavevectors": 2, "frequency_cm-1": 33, "speed_km_per_s": 6.1, "lifetime_ps": 19, "percent_of_heat": 3.7}, {"branch": 1, "at": "q = (1/5, 0, 1/9)", "equivalent_wavevectors": 4, "frequency_cm-1": 30, "speed_km_per_s": 3.5, "lifetime_ps": 19, "percent_of_heat": 2.6}, {"branch": 1, "at": "q = (1/5, 1/9, 0)", "equivalent_wavevectors": 4, "frequency_cm-1": 30, "speed_km_per_s": 3.5, "lifetime_ps": 18, "percent_of_heat": 2.4}, {"branch": 3, "at": "q = (0, 0, 1/9)", "equivalent_wavevectors": 2, "frequency_cm-1": 41, "speed_km_per_s": 6.3, "lifetime_ps": 8.8, "percent_of_heat": 2.4}, {"branch": 3, "at": "q = (0, 1/9, 0)", "equivalent_wavevectors": 2, "frequency_cm-1": 41, "speed_km_per_s": 6.3, "lifetime_ps": 7.6, "percent_of_heat": 2.1}, {"branch": 2, "at": "q = (1/5, 1/9, 1/9)", "equivalent_wavevectors": 8, "frequency_cm-1": 38, "speed_km_per_s": 3.7, "lifetime_ps": 5.1, "percent_of_heat": 1.4}, {"branch": 3, "at": "q = (1/5, 1/9, 1/9)", "equivalent_wavevectors": 8, "frequency_cm-1": 69, "speed_km_per_s": 6.4, "lifetime_ps": 1.6, "percent_of_heat": 1.3}, {"branch": 3, "at": "q = (0, 1/9, 1/9)", "equivalent_wavevectors": 4, "frequency_cm-1": 64, "speed_km_per_s": 6.7, "lifetime_ps": 2.4, "percent_of_heat": 1.2}], "heat_capacity_weighted_anharmonic_linewidth_percent_of_frequency": 6.5, "that_linewidth_without_four_phonon_scattering_percent": 4.1, "cubic_forces_at_classical_thermal_displacements_percent_of_harmonic": 28, "four_phonon_percent_of_heat_carrying_phonons_scattering": 17, "tunnelling_percent_of_conductivity": 27}, "structure": {"cell": {"a": 12.384, "b": 5.78, "c": 5.768}, "sites": [["Ca", "8d", 0.1505, 0, 0], ["S", "8f", 0, 0.1282, 0.3715], ["F", "8e", 0.25, 0.2635, 0.25]], "relaxed_in": "r²SCAN", "starting_structure": "a calculated one from the Alexandria database"}, "ground_state": {"method": "r²SCAN", "program": "dft", "energy_above_hull_meV_per_atom": 52, "magnetic_order": "none"}, "notes_on_the_results": {"notes": ["The conductivity would be 19% higher without four-phonon scattering, and unchanged in the relaxation-time approximation.", "Our own correction for the longest sound waves, which phono3py's mesh samples poorly, gives 7% of the conductivity.", "The grains' walls are taken to scatter every phonon. The conductivity in grains includes 0.54 W/(m K) of tunnelling, which was calculated again with the walls' scattering added to the modes' widths. The values by axis within one grain include tunnelling.", "Tunnelling isn't calculated again for the mean values without four-phonon scattering and with one isotope of each element, but is held at 0.54 W/(m K).", "By the fitted force constants, the lowest optical mode at Γ is 125 cm⁻¹, with 73% of its kinetic energy on S and 25% on Ca; and the lowest mode of the waves that double the cell, at the zone-boundary point q = (1, 0, 0), is 77 cm⁻¹, moving the atoms mostly along c, with 57% of its kinetic energy on Ca and 41% on F. A mode can be low because its atoms are heavy, so these shares needn't show which atom is held most loosely.", "At 600 K its phonons are strongly damped. Heat then also shifts their frequencies, which is left out, and can change the value by a third or more.", "A separate calculation of its harmonic spectrum, by frozen waves, found no imaginary mode at its own wavevectors."]}, "run_times": {"this_property": ["Drawing of randomly displaced supercells: 1 s on 4 vCPUs (Intel Xeon).", "r²SCAN single point, 92 runs: from 6 s (60 atoms, 6 k-points) to 18 s (60 atoms, 18 k-points) on 16 vCPUs, summing to 16 min.", "r²SCAN single point, 30 runs: from 11 s (36 atoms, 9 k-points) to 51 s (36 atoms, 12 k-points) on 4 vCPUs, summing to 11 min.", "r²SCAN DFPT permittivity and Born charges with their ground state (12 atoms, 96 k-points, further k-points of its own for the field's response): 12 s on 16 vCPUs (AMD EPYC).", "phono3py and FourPhonon, phonon Boltzmann transport with three-phonon scattering and randomly sampled four-phonon processes, after a fit of force constants to given forces (12 atoms, 810 three-phonon q-points): 4.5 min on 16 vCPUs (AMD EPYC).", "Together these used 6.3 vCPU-hours."]}}